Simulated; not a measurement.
{"formula": "YRuGa3", "space_group": "Pm-3m", "property": "Bader charges", "method": {"name": "r²SCAN, with Bader's analysis of the density", "program": "our DFT code", "known_error": "In our tests on over 100 crystals, our DFT code's and VASP's mean charges of an element differed by 0.01 e in the median, and by about 0.3 e at most, in perchlorates, where our DFT code's match a calculation with all the electrons."}, "notes": ["Sites are numbered by element in the order of the structure's list, and are given only where an element's atoms differ by 0.05 e or more.", "A Bader charge is not an oxidation state: in a salt it's usually smaller, and in an alloy it also counts how the atoms share the space.", "Our own script averages the atoms' charges, and gives any maximum of the density on a bond between two like atoms of a non-metal or metalloid to those atoms.", "Electrons between the atoms, as in an electride, count as an atom's unless the density has a maximum there."], "structure": {"cell": {"a": 6.387}, "sites": [["Y", "3c", 0, 0.5, 0.5], ["Ru", "3d", 0.5, 0, 0], ["Ga", "1b", 0.5, 0.5, 0.5], ["Ga", "8g", 0.2091, 0.2091, 0.2091]], "relaxed_in": "r²SCAN", "starting_structure": "a calculated one from the Materials Project"}, "values": {"mean_charges_e": {"Y": 1.61, "Ru": -1.02, "Ga": -0.2}, "charges_of_unlike_sites_e": {"Ga1": -0.67, "Ga2": -0.14}, "mean_basin_volumes_Å3": {"Y": 14.7, "Ru": 20.1, "Ga": 17.3}}, "ground_state": {"method": "r²SCAN", "program": "our DFT code", "energy_above_hull_meV_per_atom": 12, "magnetic_order": "none"}, "run_times": {"this_property": ["Our DFT code, r²SCAN single point with Bader charges (15 atoms, 500 k-points): 28 s on 4 vCPUs (AMD EPYC)."]}}